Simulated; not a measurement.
{"material": "amorphous Sn₅₆Zn₂₃Si₂₁ oxide", "family": "amorphous oxide semiconductors", "design": {"base": "Sn", "second": "Zn", "second_percent": 23, "third": "Si", "third_percent": 21, "fourth": null, "fourth_percent": 0}, "nominal_atomic_percent": {"O": 63.9, "Si": 7.58, "Sn": 20.22, "Zn": 8.3}, "method": "One cell of this glass, which learned potentials quenched from the melt and DFT then relaxed. One cell's values scatter about the glass's. Springs kept the hot anions from pairing. So fast a quench leaves more disorder than a real glass has, and the composition may really crystallise or unmix. VASP then calculated the cells in r²SCAN+rVV10 at one k-point, without spin. A cell counts as relaxed if no force is over 0.15 eV/Å. A learned potential proposes how the ions follow a strain or a field, and directions in which it slides are pinned. That can leave one cell's modulus a fifth too high. The moduli are Voigt's averages, an upper bound. Neighbours are counted within 1.32 times the cation's usual distance to its three nearest anions, and their means are over the cations. The mean bond length averages each kind of bond's median. The formation energy is from the elements' crystals and molecules, whose runs had their own cutoff and k-meshes, with no correction. The electrons' responses are plain r²SCAN's. The spectrum is of independent electrons on a finer mesh, with the empty bands raised by HSE06's shift. Tauc's line is fitted where α is 30,000 to 200,000 per cm, and no gap is given where it ends well below the cells' lowest transitions. The index is at 633 nm, from ε∞ in a finite field, with that spectrum's dispersion.", "check_against_measurements": {"summary": "Against measurements on dense films and bulk glasses of oxides and oxynitrides, this method's mean error, and its root-mean-square error in a change, were: density 1% low and 5% (45 cases); Young's modulus 18% low and 21% (29 cases); index 1% high and 3% (34 cases); dielectric constant κ 3% low and 37% (76 cases); Tauc gap 13% low and 23% (31 cases, and 1 with no value). Over amorphous materials of all sorts, they were 1% high and 2% for 50 bond lengths, and 1% high and 13% for 53 coordination numbers. No formation energy or thermal conductivity was compared.", "properties": {"density": {"bar": "met", "least_change_taken_as_resolved": "12%"}, "Young's modulus": {"bar": "missed, with an error in a change of 21% (23% among films), against a bar of 11% and 64% for predicting no change", "least_change_taken_as_resolved": "26%"}, "refractive index": {"bar": "missed, with an error in a change of 4.1% among films, against a bar of 3.5% and 19% for predicting no change", "least_change_taken_as_resolved": "7%"}, "dielectric constant κ": {"bar": "missed, with an error in a change of 37% (45% among films), against a bar of 15% and 90% for predicting no change", "least_change_taken_as_resolved": "57%"}, "mean bond length": {"bar": "missed, with an error in a change of 2.7% among films, against a bar of 2% and 22% for predicting no change", "least_change_taken_as_resolved": "4%"}, "mean coordination number": {"bar": "missed, with an error in a change of 13% (15% among films), against a bar of 10% and 69% for predicting no change", "least_change_taken_as_resolved": "17%"}}}, "atoms_in_the_cell": {"O": 64, "Si": 8, "Sn": 20, "Zn": 8}, "density_g_per_cm3": 5.501, "youngs_modulus_gpa": 110.587, "mean_coordination": 5.083, "mean_bond_length_angstrom": 1.972, "formation_energy_ev_per_atom": -1.981, "bulk_modulus_gpa": 92.078, "shear_modulus_gpa": 42.539, "failures": [], "structure_from_the_learned_potential": {"cubic_cell_side_angstrom": 10.783, "positions_angstrom": {"O": [[9.182, 5.475, 8.653], [7.201, 9.704, 0.855], [5.122, 3.878, 9.575], [6.716, 5.968, 9.713], [0.566, 7.093, 3.713], [3.845, 9.155, 8.118], [1.722, 8.971, 6.632], [5.404, 2.827, 5.09], [6.155, 1.386, 0.698], [8.057, 2.449, 7.42], [8.64, 9.373, 6.247], [3.043, 9.234, 2.899], [0.317, 6.142, 0.264], [6.466, 9.274, 4.464], [9.173, 6.616, 6.206], [2.016, 0.766, 4.495], [4.24, 0.712, 9.709], [8.469, 7.201, 3.752], [10.017, 1.568, 9.164], [7.632, 3.011, 10.05], [5.748, 4.344, 2.488], [1.705, 1.878, 9.589], [3.445, 7.693, 5.059], [10.03, 8.014, 8.342], [3.994, 6.314, 0.136], [9.202, 9.774, 2.337], [0.693, 6.251, 7.299], [1.995, 7.224, 9.524], [9.038, 8.32, 0.074], [9.449, 1.825, 4.525], [2.868, 3.674, 0.516], [2.417, 0.518, 7.297], [4.314, 10.768, 5.224], [3.721, 9.025, 0.528], [1.398, 9.777, 9.146], [3.42, 2.723, 3.428], [10.366, 10.181, 10.746], [7.859, 2.897, 1.977], [1.879, 2.726, 6.277], [6.149, 4.806, 7.317], [0.267, 1.996, 2.013], [8.767, 0.938, 0.659], [2.446, 4.315, 8.757], [7.539, 10.677, 9.039], [1.16, 8.575, 1.208], [6.315, 0.747, 3.541], [0.81, 4.86, 4.965], [4.317, 2.373, 7.414], [8.432, 4.508, 4.05], [4.428, 6.273, 8.306], [10.076, 3.791, 0.03], [6.178, 6.343, 4.733], [10.312, 0.406, 6.784], [2.028, 0.328, 1.183], [10.715, 3.484, 7.587], [8.461, 5.846, 1.148], [10.421, 4.738, 2.436], [3.281, 5.232, 5.856], [6.228, 7.229, 1.869], [5.858, 8.549, 9.892], [6.162, 7.818, 6.925], [3.163, 5.931, 2.619], [6.616, 0.633, 6.253], [0.445, 9.535, 4.493]], "Si": [[5.928, 10.755, 4.92], [8.892, 9.983, 0.719], [9.944, 5.158, 0.901], [2.393, 9.799, 7.895], [5.62, 5.212, 8.851], [2.459, 9.56, 1.407], [9.938, 6.51, 7.698], [7.591, 2.095, 0.573]], "Sn": [[9.916, 5.856, 4.37], [7.064, 5.723, 2.984], [8.335, 0.336, 7.326], [2.225, 5.412, 10.459], [7.521, 7.843, 5.518], [9.54, 2.967, 3.002], [0.322, 8.316, 10.085], [3.62, 2.595, 9.477], [2.263, 6.188, 4.305], [3.974, 7.858, 9.588], [1.579, 4.566, 6.94], [0.281, 1.28, 0.138], [4.823, 6.536, 6.257], [0.796, 1.638, 7.759], [9.191, 3.483, 8.945], [3.508, 1.99, 5.393], [5.912, 10.602, 10.191], [2.525, 9.57, 4.81], [6.182, 2.82, 6.893], [7.251, 7.405, 0.13]], "Zn": [[0.002, 0.599, 4.686], [4.264, 7.341, 1.839], [7.298, 9.965, 2.811], [3.872, 4.159, 2.121], [10.566, 9.117, 6.469], [10.686, 8.684, 2.824], [2.124, 1.623, 2.64], [6.045, 2.603, 3.195]]}}, "structure_relaxed_by_dft": {"cubic_cell_side_angstrom": 10.777, "positions_angstrom": {"O": [[9.196, 5.478, 8.659], [7.192, 9.695, 0.854], [5.114, 3.88, 9.588], [6.731, 5.958, 9.705], [0.563, 7.086, 3.714], [3.862, 9.155, 8.12], [1.746, 8.965, 6.629], [5.399, 2.826, 5.091], [6.133, 1.377, 0.701], [8.058, 2.447, 7.417], [8.641, 9.363, 6.249], [3.056, 9.23, 2.89], [0.313, 6.146, 0.271], [6.467, 9.259, 4.468], [9.166, 6.606, 6.202], [2.016, 0.771, 4.486], [4.236, 0.721, 9.69], [8.463, 7.198, 3.746], [10.008, 1.558, 9.154], [7.625, 3.019, 10.047], [5.739, 4.341, 2.484], [1.701, 1.883, 9.576], [3.445, 7.683, 5.047], [10.029, 8.024, 8.327], [3.987, 6.305, 0.142], [9.198, 9.769, 2.333], [0.699, 6.265, 7.28], [1.99, 7.225, 9.518], [9.032, 8.321, 0.061], [9.435, 1.823, 4.538], [2.844, 3.667, 0.526], [2.422, 0.527, 7.285], [4.309, 10.757, 5.23], [3.732, 9.037, 0.512], [1.408, 9.781, 9.142], [3.429, 2.726, 3.429], [10.361, 10.18, 10.737], [7.843, 2.886, 1.984], [1.879, 2.731, 6.276], [6.15, 4.792, 7.315], [0.251, 1.995, 2.014], [8.754, 0.939, 0.653], [2.436, 4.327, 8.759], [7.516, 10.692, 9.034], [1.171, 8.571, 1.202], [6.314, 0.739, 3.543], [0.799, 4.846, 4.967], [4.316, 2.377, 7.419], [8.422, 4.502, 4.056], [4.432, 6.269, 8.3], [10.092, 3.785, 0.021], [6.171, 6.328, 4.732], [10.31, 0.407, 6.773], [2.025, 0.339, 1.18], [10.706, 3.484, 7.585], [8.458, 5.838, 1.154], [10.418, 4.729, 2.441], [3.28, 5.221, 5.855], [6.221, 7.22, 1.868], [5.862, 8.529, 9.88], [6.161, 7.806, 6.929], [3.142, 5.929, 2.608], [6.615, 0.625, 6.256], [0.454, 9.525, 4.491]], "Si": [[5.922, 10.74, 4.923], [8.882, 9.983, 0.711], [9.943, 5.15, 0.904], [2.411, 9.803, 7.892], [5.623, 5.206, 8.85], [2.468, 9.566, 1.398], [9.935, 6.515, 7.69], [7.569, 2.092, 0.573]], "Sn": [[9.907, 5.851, 4.364], [7.056, 5.716, 2.984], [8.337, 0.332, 7.323], [2.212, 5.413, 10.468], [7.522, 7.836, 5.517], [9.521, 2.96, 3.01], [0.322, 8.324, 10.074], [3.612, 2.603, 9.475], [2.257, 6.175, 4.304], [3.972, 7.845, 9.58], [1.574, 4.568, 6.94], [0.282, 1.283, 0.134], [4.821, 6.528, 6.249], [0.797, 1.637, 7.748], [9.188, 3.481, 8.941], [3.503, 1.988, 5.394], [5.889, 10.58, 10.188], [2.533, 9.568, 4.804], [6.181, 2.811, 6.889], [7.252, 7.397, 0.135]], "Zn": [[0.009, 0.601, 4.68], [4.257, 7.349, 1.85], [7.301, 9.949, 2.814], [3.87, 4.161, 2.119], [10.575, 9.107, 6.458], [10.683, 8.684, 2.817], [2.112, 1.646, 2.633], [6.018, 2.588, 3.182]]}}, "run_times": ["melt and quench on the learned potential PET-MAD-S 1.6 (with VASP's single points, to correct its pressure), 6 runs (97 to 102 atoms): 2,565 to 4,759 s each on 16 vCPUs (AMD EPYC, Intel Xeon).", "r²SCAN+rVV10 relaxation in VASP, 6 runs (97 to 102 atoms): 847 to 1,534 s each on 16 vCPUs (AMD EPYC, Intel Xeon).", "r²SCAN response to a field in VASP, 4 runs (97 to 102 atoms): 1,519 to 3,934 s each on 16 vCPUs (AMD EPYC, Intel Xeon).", "r²SCAN+rVV10 force constants in VASP, 4 runs (97 to 102 atoms): 1,594 to 2,185 s each on 16 vCPUs (AMD EPYC, Intel Xeon).", "r²SCAN+rVV10 elastic constants in VASP, 6 runs (97 to 102 atoms): 2,122 to 3,399 s each on 16 vCPUs (AMD EPYC, Intel Xeon).", "HSE06 levels in VASP, 4 runs (97 to 102 atoms): 253 to 373 s each on 16 vCPUs (AMD EPYC, Intel Xeon).", "r²SCAN optical spectrum in VASP, 4 runs (97 to 102 atoms): 1,649 to 2,184 s each on 16 vCPUs (AMD EPYC, Intel Xeon)."]}